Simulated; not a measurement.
{"formula": "Sc2HfNiIr2Al3", "space_group": "Amm2", "property": "plasma frequency and Fermi velocity", "method": {"name": "r²SCAN", "program": "The DFT code and BoltzTraP2 26.3.1", "known_error": "In our tests on 28 metals, its plasma frequencies missed the measured ones by 13% in the median and were mostly too high, most of all in the magnets Fe and FeSn, at 1.7 and 2.6 times the measured."}, "notes": ["BoltzTraP2 interpolated the bands from 1586 irreducible k-points. The sums over the Fermi surface are at 300 K, without spin–orbit coupling. The plasma frequency is Drude's, unscreened. All electrons are taken to have one mean free path λ, which isn't calculated. Correlations that make electrons heavier are left out."], "structure": {"cell": {"a": 3.544, "b": 11.952, "c": 7.014}, "sites": [["Sc", "4d", 0, 0.2036, 0], ["Hf", "2a", 0, 0, 0.3931], ["Ni", "2a", 0, 0, 0.7897], ["Ir", "4e", 0.5, 0.1627, 0.2978], ["Al", "2b", 0.5, 0, 0.0373], ["Al", "4e", 0.5, 0.124, 0.6758]], "relaxed_in": "r²SCAN", "starting_structure": "a calculated one from the Open Quantum Materials Database"}, "values": {"plasma_frequency_eV": 4.15, "rms_fermi_velocity_1e5_m_per_s": 4.33, "resistivity_times_mean_free_path_1e-16_ohm_m2": 13.9, "lowest_plasma_frequency_eV": 2.48, "highest_plasma_frequency_eV": 5.97, "resistivity_times_mean_free_path_along_best_axis_1e-16_ohm_m2": 7.6, "resistivity_times_mean_free_path_along_worst_axis_1e-16_ohm_m2": 31.8}, "ground_state": {"method": "r²SCAN", "program": "dft", "energy_above_hull_meV_per_atom": 60, "magnetic_order": "none"}, "notes_on_the_results": {"notes": ["The plasma frequency is 5.97 eV along a, 3.15 along c and 2.48 along b, with a root mean square of 4.15. On their own k-mesh, these sums have 0.58 states per eV and atom at the Fermi level.", "The resistivity times λ is 7.60 × 10⁻¹⁶ Ω m² along a, 18.8 along c and 31.8 along b, with a harmonic mean of 13.9."]}, "run_times": {"this_property": ["r²SCAN single point with band energies (9 atoms, 324 k-points, bands at 90 k-points): 23 s on 4 vCPUs (AMD EPYC).", "r²SCAN single point with band energies, 6 runs (9 atoms, 324 k-points): from 15 s (bands at 240 k-points) to 46 s (bands at 1,586 k-points) on 16 vCPUs (AMD EPYC), summing to 2.4 min.", "BoltzTraP2, band interpolation and Boltzmann transport, 4 runs (9 atoms, 6 bands): from 5 s (90 irreducible k-points) to 16 s (1,586 irreducible k-points) on 4 vCPUs (AMD EPYC), summing to 33 s.", "Together these used 42 vCPU-minutes."]}}